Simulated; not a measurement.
{"formula": "Nb2Pd3S8", "space_group": "Pbam", "property": "effective masses", "method": {"name": "r²SCAN without spin–orbit coupling or phonons, as the bare bands' conductivity masses, averaged over each edge's carriers at 300 K", "program": "The DFT code and BoltzTraP2 26.3.1", "known_error": "In our tests against HSE06 with spin–orbit coupling, r²SCAN's mean masses were 8% off for the electrons of 12 semiconductors and 13% off for the holes of nine, which were mostly too light."}, "notes": ["A carrier's mass is the harmonic mean over directions.", "The distance to the next band is the least at one k-point, among the states within 0.1 eV of the edge.", "Spin–orbit coupling splits a degenerate valence top, and can make the holes' density-of-states mass lighter.", "Coordinates of k are in the reciprocal axes of the conventional cell."], "structure": {"cell": {"a": 10.626, "b": 14.711, "c": 3.462}, "sites": [["Pd", "2a", 0, 0, 0], ["Pd", "4g", 0.1389, 0.2751, 0], ["Nb", "4h", 0.1984, 0.8779, 0.5], ["S", "4g", 0.033, 0.8434, 0], ["S", "4g", 0.2204, -0.0008, 0], ["S", "4h", 0.0722, 0.373, 0.5], ["S", "4h", 0.2354, 0.7146, 0.5]], "relaxed_in": "r²SCAN", "starting_structure": "a calculated one from the Open Quantum Materials Database"}, "values": {"electron_mass_mₑ": 0.88, "electron_masses_by_direction_mₑ": {"along c": 0.31, "along a": 13, "along b": 19}, "electron_density_of_states_mass_mₑ": 2.7, "effective_density_of_conduction_states_at_300_K_per_cm3": 1.1e+20, "conduction_bottom_at": "zone-boundary point k = (0, 0, 0.5)", "distance_to_the_next_conduction_band_eV": 0.0, "hole_mass_mₑ": 1.3, "hole_masses_by_direction_mₑ": {"along c": 1.1, "along a": 1.1, "along b": 1.9}, "hole_density_of_states_mass_mₑ": 2.3, "effective_density_of_valence_states_at_300_K_per_cm3": 8.5e+19, "valence_top_at": "zone-boundary point k = (0, 0.5, 0)", "distance_to_the_next_valence_band_eV": 0.0}, "ground_state": {"method": "r²SCAN", "program": "dft", "energy_above_hull_meV_per_atom": 0, "magnetic_order": "none"}, "notes_on_the_results": {"notes": ["Two bands meet at the valence top, to within 5 meV.", "The remaining notes are on the crystal's structure and ground state.", "At its size, the gap in r²SCAN is typically 20 to 40% too narrow, by our tests, and can be under half the real one."]}, "run_times": {"this_property": ["r²SCAN single point with band energies, 7 runs (26 atoms, 60 k-points): from 9 s (bands at 1 k-point) to 57 s (bands at 320 k-points) on 16 vCPUs (AMD EPYC), summing to 4.1 min.", "BoltzTraP2, band interpolation and Boltzmann transport (26 atoms, 9 bands, 654 irreducible k-points): 10 s on 4 vCPUs (AMD EPYC).", "Together these used 66 vCPU-minutes."]}}